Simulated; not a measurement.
{"what": "The passage of one He atom from the gas through graphene with a divacancy whose 4 rim atoms each carry one H.", "series": ["Gases through graphene with a divacancy whose 4 rim atoms each carry one H (the gas changes)", "He through openings in graphene (the opening changes)"], "method": "Plane-wave PAW DFT in VASP 6.6.1, with Gaussian smearing of 0.05 eV, and a correction of the energy for the cell's dipole. Structures, and every value that names no other method, are from r²SCAN+rVV10 on a shifted 2×2 k-mesh, at its own lattice constant. Structures, paths and vibrations are on quicker settings (450 eV, coarser grids and softer datasets), and the values under energies are single points at 500 eV. At each minimum and top the next lower total moment was tried too. So was the next higher, if the free guest and the empty sheet have that much, if moments were opposed, or if the gap for turning a spin was under 1.2 eV. Where a low-lying state had two or more unpaired electrons on separate atoms, one start with those opposed was tried as well. The values of HSE06+D3(BJ), rev-vdW-DF2, RPBE+D3(0) are single points at those structures, from r²SCAN+rVV10's lowest spin state and any of another total within 0.4 eV, and not their own minima or saddles. HSE06's coarse exchange grid moves a helium atom's energy with its place, so each of its values counts from the lone atom at that same place. D3 is added by the library dftd3, with no three-body term. Each value under energies includes the change that r²SCAN+rVV10 gave on a shifted 4×4 k-mesh. The periodic cell is neutral, with one guest, and the sheet free-standing, with no substrate or field. Spin is collinear, with no spin–orbit coupling. Energies are static, with no zero-point or thermal terms, except where they say so.", "search": "The learned potential PET-MAD-S 1.6 proposed the structures. It relaxed the gas from 36 random places and turns within the sheet, each at a fixed height and within 2.1 Å of the defect's middle, and from ten above it. From 1 of the lowest of those in which the gas and the sheet stayed whole, it pulled the gas out to both sides, which gave 1 whole way through. r²SCAN+rVV10 followed the lowest from end to end, by our own optimiser: each image was relaxed across the path, with a spring to its proposed place, and the saddles of any highest humps were then converged with no spring. A saddle's order was tested only in the gas's own vibrations. Minima were relaxed in r²SCAN+rVV10 with every atom free and the cell fixed. No way was tried on which the gas comes out in pieces or changes atoms with the sheet, and reactions weren't searched for, so a lower route or minimum may exist.", "lab_check": "This kind missed four of its five marks against measurements, in r²SCAN+rVV10, one of them only for want of two rates. The barriers out of bilayer silica's cage for Ar, Kr and Xe are 1% under, 11% over and 22% over those that we infer from release temperatures on Ru (Zhong et al., Adv. Funct. Mater. 29, 1806583), so their rise from Ar to Xe is 57% too steep. Ten wells on graphene are 19% deeper in all than values scaled from graphite's, and neon's twice as deep. Three wells' heights are within 4%. Of twelve measured limits on rates through perfect sheets, ten are met, and for two we have no rate. We found no measured barrier for a known vacancy, boundary or hole, so those are unchecked.", "known_errors": "The search can miss a lower path or minimum. Eight random cases were searched again, harder and from another seed: seven gave the same within 2 meV, and one a top 16% higher. In cells 1.8 times as large, three cases on graphene and h-BN had tops and wells within 7%. The other functionals are at the main one's lattice constant, so part of their spread is strain. In graphene and h-BN, RPBE gains about 0.8 eV for each Å by which the sheet's bonds lengthen in all, which can be most of a low barrier, and rev-vdW-DF2 a third of that. On the chalcogenides that turns the relaxations' noise into up to 0.01 eV, or all of helium's well. ", "definitions": "Energies count from the free, relaxed gas and the empty sheet, unless they say otherwise. The path runs from above the sheet to below it. A height is that of the gas's centre of mass over the sheet's middle plane, as that lies about the opening. A well is a minimum in which the gas is whole, and none of its atoms lies within 1.2 times their covalent radii's sum of one of the sheet's. A minimum that fails that test counts as bonded, but for a noble gas's. The energy that is simply called the well's is that of the lowest before the path's first hump, or where the faces are alike, of any deeper one after its last, whose mirror image would come first. One within the opening is any between the first and last humps, and can lie outside the sheet. The contacts are the shortest, and the tightest for the atoms' covalent radii, and needn't be whole shells. An element's widening is the mean move, away from the gas and within the sheet's plane, of its atom that is nearest to the gas and any up to 0.3 Å further.", "empty_sheet": {"cell": "C70H4", "lattice_constant_A": 2.456, "faces_are_alike": true, "widest_straight_channel_radius_to_the_nuclei_A": 1.35, "buckling_A": 1.18, "cell_moment_muB": 0, "about": "It was relaxed from the lowest form that an earlier search, in our DFT code, had found from starts near the plain cut. One whose atoms have hopped to other sites could be lower.", "largest_move_as_the_opening_relaxed_A": 1.49}, "free_gas": {"moment_muB": 0}, "energies": {"top_over_the_free_gas_eV": {"r²SCAN+rVV10": 1.95, "HSE06+D3(BJ)": 1.98, "rev-vdW-DF2": 1.88, "RPBE+D3(0)": 1.8}, "well_over_the_free_gas_eV": {"r²SCAN+rVV10": -0.019, "HSE06+D3(BJ)": -0.023, "rev-vdW-DF2": -0.026, "RPBE+D3(0)": -0.031}, "top_over_the_well_eV": {"r²SCAN+rVV10": 1.97, "HSE06+D3(BJ)": 2.01, "rev-vdW-DF2": 1.91, "RPBE+D3(0)": 1.83}}, "agreement": {"top_over_the_free_gas": "The 4 functionals span 0.18 eV (9% of r²SCAN+rVV10's value), and agree on the sign.", "well_over_the_free_gas": "The 4 functionals span 0.012 eV (63% of r²SCAN+rVV10's value), and agree on the sign."}, "the_gas's_vibrations_per_cm": {"about": "Harmonic, with the sheet held still, and negative where imaginary. Those under about 100 are within the noise.", "at_the_top": [739, 764], "along_the_path": -341}, "what_zero_point_energy_would_add_to_the_top_eV": 0.093, "rates": {"about": "Passages a second through one opening, from the gas at 1 bar, by harmonic transition-state theory with no tunnelling: the prefactor times exp(−top/kT). The prefactor has the ideal gas's free energy, and its vibrations and zero-point energy, free and at the top, with the sheet held still and soft or imaginary modes taken as at least 50 cm⁻¹. It counts one saddle, however many alike there are, and assumes that the opening is empty, so it's rough, by a factor of ten or more. A method whose rate would exceed that at which the gas arrives at the channel is left out.", "at_25_C": {"the_gas's_entropy_J_per_mol_K": 126, "log10_of_arrivals_per_s": 8.6, "log10_of_the_prefactor_per_s": 5.7, "log10_of_the_rate_per_s": {"r²SCAN+rVV10": -27.2, "HSE06+D3(BJ)": -27.7, "rev-vdW-DF2": -26.0, "RPBE+D3(0)": -24.7}, "spread_in_decades": 3.0}, "at_400_C": {"the_gas's_entropy_J_per_mol_K": 143, "log10_of_arrivals_per_s": 8.5, "log10_of_the_prefactor_per_s": 6.3, "log10_of_the_rate_per_s": {"r²SCAN+rVV10": -8.3, "HSE06+D3(BJ)": -8.6, "rev-vdW-DF2": -7.8, "RPBE+D3(0)": -7.2}, "spread_in_decades": 1.3}}, "well_before_the_top": {"height_A": 2.58, "from_the_axis_A": 1.65, "closest_contacts_A": ["He to H 2.83", "He to H 2.83", "He to C 3.30", "He to C 3.30", "He to C 3.50", "He to C 3.50"], "bader_charge_e": 0.0, "largest_move_of_a_sheet_atom_A": 0.0, "cell_moment_muB": 0}, "top_of_the_path": {"height_A": 0.0, "from_the_axis_A": 0.0, "closest_contacts_A": ["He to H 1.70", "He to H 1.70", "He to H 1.70", "He to H 1.70", "He to C 2.16", "He to C 2.16"], "bader_charge_e": -0.04, "widening_A": {"H": 0.15, "C": 0.05}, "largest_move_of_a_sheet_atom_A": 0.37, "cell_moment_muB": 0, "energy_of_deforming_the_sheet_alone_eV": 0.62}, "path": {"about": "In r²SCAN+rVV10 on the quicker settings and the coarser mesh, with the smearing's entropy. Here energies count from the first image, in which the gas is already near the sheet, at about +0.00 eV from the free gas. The images include the saddles that were climbed. The others are only roughly relaxed, on springs, and can lie a few per cent over those. Of two humps that mirror each other only one was climbed.", "images_height_A": [3.87, 3.35, 2.82, 2.3, 1.91, 1.49, 1.01, 0.57, 0.2, 0.0, -0.53, -0.95, -1.46, -1.9, -2.3, -2.82, -3.35, -3.87], "images_eV": [0.0, 0.0, -0.01, -0.01, 0.03, 0.21, 0.7, 1.39, 1.86, 1.94, 1.45, 0.77, 0.24, 0.03, -0.01, -0.01, -0.01, 0.0], "saddles": [{"height_A": 0.0, "eV": 1.94}]}, "structures": {"about": "Cartesian positions in Å, from r²SCAN+rVV10, of the guest and then of 24 of the sheet's atoms about its way.", "cell": [[14.737, 0.0, 0.0], [-7.368, 12.762, 0.0], [0.0, 0.0, 14.0]], "empty": ["C -1.83 2.49 0.25", "C -0.62 1.86 0.59", "C -1.84 3.91 0.17", "C 0.62 -1.86 -0.59", "C 1.83 -2.49 -0.25", "C 1.92 0.40 0.59", "C 3.07 -0.34 0.25", "C 0.61 2.52 0.53", "C 1.87 1.79 0.53", "C 0.62 3.92 0.31", "C 3.05 -1.76 0.00", "C 4.30 0.36 0.17", "C 3.08 2.50 0.31", "C -3.08 -2.50 -0.31", "C -3.07 0.34 -0.25", "C -1.92 -0.40 -0.59", "C -3.05 1.76 0.00", "C -0.62 -3.92 -0.31", "C -1.87 -1.79 -0.53", "C -0.61 -2.52 -0.53", "H -1.03 0.14 -0.87", "H -0.64 0.82 0.87", "H 1.03 -0.14 0.87", "H 0.64 -0.82 -0.87"], "well_before_the_top": ["He -0.82 -1.43 2.58", "C -1.83 2.49 0.25", "C -0.62 1.87 0.59", "C -1.84 3.91 0.17", "C 0.62 -1.87 -0.59", "C 1.83 -2.49 -0.25", "C 1.92 0.40 0.59", "C 3.07 -0.34 0.25", "C 0.61 2.52 0.53", "C 1.87 1.79 0.53", "C 0.62 3.92 0.31", "C 3.05 -1.76 0.00", "C 4.30 0.36 0.17", "C 3.09 2.50 0.31", "C -3.09 -2.50 -0.31", "C -3.07 0.34 -0.25", "C -1.92 -0.40 -0.59", "C -3.05 1.76 0.00", "C -0.62 -3.92 -0.31", "C -1.87 -1.79 -0.53", "C -0.61 -2.52 -0.53", "H -1.03 0.14 -0.87", "H -0.64 0.82 0.87", "H 1.03 -0.14 0.87", "H 0.64 -0.82 -0.87"], "top_of_the_path": ["He 0.00 0.00 0.00", "C -1.84 2.50 0.30", "C -0.66 1.90 0.78", "C -1.84 3.91 0.18", "C 0.66 -1.90 -0.78", "C 1.84 -2.50 -0.31", "C 1.98 0.38 0.78", "C 3.08 -0.35 0.30", "C 0.60 2.51 0.68", "C 1.87 1.77 0.68", "C 0.62 3.91 0.37", "C 3.05 -1.76 0.00", "C 4.31 0.36 0.18", "C 3.08 2.49 0.37", "C -3.08 -2.49 -0.37", "C -3.08 0.35 -0.31", "C -1.98 -0.38 -0.78", "C -3.05 1.76 0.00", "C -0.62 -3.91 -0.37", "C -1.87 -1.77 -0.69", "C -0.60 -2.51 -0.69", "H -1.18 0.20 -1.21", "H -0.77 0.92 1.20", "H 1.18 -0.20 1.20", "H 0.77 -0.92 -1.21"]}, "run_times": ["r²SCAN+rVV10 relaxations of the perfect sheet's unit in VASP, at eight lattice constants (2 atoms): 292 s on 8 vCPUs (AMD EPYC).", "r²SCAN+rVV10 relaxation in VASP, with any trials of other spin states, 5 runs (74 to 75 atoms): 1,002 to 1,309 s each on 16 vCPUs (AMD EPYC, Intel Xeon).", "a search for resting places and paths, by the learned potential PET-MAD-S 1.6 (75 atoms): 269 s on 8 vCPUs (AMD EPYC).", "r²SCAN+rVV10 relaxation of one image across its path, in VASP, 18 runs (75 atoms): 254 to 656 s each on 16 vCPUs (AMD EPYC, Intel Xeon).", "r²SCAN+rVV10 search for a saddle in VASP, with the guest's vibrations and any trials of other spin states there (75 atoms): 2,523 s on 16 vCPUs (AMD EPYC).", "single points in VASP, with any trials of other spin states, by r²SCAN+rVV10, rev-vdW-DF2, RPBE+D3(0), 3 runs (74 to 75 atoms): 3,792 to 4,827 s each on 16 vCPUs (AMD EPYC).", "single points in VASP, with any trials of other spin states, by r²SCAN+rVV10, HSE06+D3(BJ), 3 runs (74 to 75 atoms): 1,882 to 3,022 s each on 32 vCPUs (AMD EPYC, Intel Xeon).", "single points in VASP, with any trials of other spin states, by r²SCAN+rVV10, HSE06+D3(BJ), 3 runs (1 atoms): 79 to 85 s each on 8 vCPUs (AMD EPYC, Intel Xeon).", "single points in VASP, with any trials of other spin states, by r²SCAN+rVV10 (74 atoms): 1,182 s on 16 vCPUs (Intel Xeon).", "single points in VASP, with any trials of other spin states, by r²SCAN+rVV10, rev-vdW-DF2, RPBE+D3(0) (1 atoms): 152 s on 8 vCPUs (AMD EPYC).", "single points in VASP, with any trials of other spin states, by r²SCAN+rVV10 (1 atoms): 49 s on 8 vCPUs (AMD EPYC)."]}